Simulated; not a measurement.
{"film": "amorphous In₂O₃", "defect": "one added O", "series": "Added O atoms in amorphous In₂O₃, from site to site", "method": "Plane-wave PAW DFT in our DFT code, at the one k-point (¼, ¼, ¼) and at the film's own fixed lattice. r²SCAN found the structures, with the middle of a smooth cutoff at 330 eV in the searches and then at 540 eV. HSE06, DD-PBE0 and HISS are single points at those structures, at 510 eV. DD-PBE0 has 1/ε∞ = 0.243 of exact exchange, by the film's calculated ε∞, and HISS is a double range-separated hybrid. An even number of electrons was relaxed without spin, and then tested for a lower magnetic state in r²SCAN, but in the hybrids only at a peroxide's saddles with a narrow gap. \"HSE06, relaxed\" is no single point, but has each structure converged again in HSE06. At each charge DFT relaxed starting structures about the site. Where a first round of those gave a form of the wanted sort, with an even number of electrons, a learned potential proposed more. The lowest form of that sort was taken, which needn't be the lowest in the cell. Where hops were searched, it then settled, step by step, into any lower minimum that it reaches with its charge kept, either over less than 0.2 eV or, if that minimum is no hop away, by a way no higher than its lowest hop. The film wasn't annealed about it. At −2 the added O is an oxide ion like the rest, and is taken to be the one that is left over when all O are matched to the perfect film's sites by the least movement. At 0 two O are bonded, as a peroxide. The first starts lay within about 3.5 Å of the chosen O, and were followed wherever they relaxed to. The charge −1, which has one hole within 4.2 Å of the added O, was searched from their forms. A single hole counts as trapped if two atoms have at least 0.45 of its spin in r²SCAN, by Hirshfeld's moments. r²SCAN tends to spread a hole, and to distort the film too little about it. It may find none where a hybrid would, and the hybrids' single points may bind one too weakly. That, or a missed form, would make the correlation energy U too low. So a hole was also relaxed in HSE06 directly, with the metals pushed back from one O near the defect, and the spin set there. It began from r²SCAN's lowest minimum, or from the form with no hole, and r²SCAN's starts may include its result. In \"HSE06, relaxed\", levels and comparisons between sites take the lower of the two forms, unless that hole went over 4.2 Å away. Where it's over 0.1 eV the lower, those comparisons leave out the other methods' values that involve this charge, as a film's means always do. They leave out those values in every method where HSE06's hole didn't stay at the defect, and r²SCAN's lies over 0.2 eV above one that spread or went elsewhere. A formation energy has the Fermi level at the same method's conduction edge, counts O from ½O₂ at rest, and has Kumagai and Oba's correction for a charge's images. A level (q/q′) is the Fermi level at which those charges' lowest forms tie. Unless they say otherwise, levels are counted from the same method's conduction edge in the perfect cell, with its atoms at rest, so a positive one is in the band. The valence edge is that cell's highest filled level, and a level under it means that the holes would rather be in the band. Two charges' forms may lie at different places, and what is calculated from both then includes the energy of that move. The edges are from a 2×2×2 mesh through Γ. Electrons that spread over more than a quarter of the atoms are the band's, and give no value. Atoms' charges and spins, lengths and harmonic wavenumbers are r²SCAN's, the last with all but the defect's own atoms held. A free energy adds the ideal gases, those atoms' modes and an O₂'s spin states, less the chosen O's three modes for each O of the film that those atoms include or replace, and no other change in the film's vibrations or edges. To see whether the glass itself had relaxed, each of r²SCAN's forms was undone and relaxed, which can miss a gain. A form one hop away wasn't, and may include one. It's the end of a hop that was recorded, and others may end lower. In, Ga and Zn count as bonded to O, F or N within 2.65, 2.35 and 2.5 Å, and to Cl within 0.35 more. Two anions are bonded within 2.1 Å, or 2.3 with Cl. A metal's count of O leaves out an added O₂. Its bond to O is broken or made if it passes that length by 0.15 Å on both sides. Coordinates are in Å from the middle of the defect's anions, or from the O that has most of a lone hole, as are a form's distances to the chosen site and to other forms. The film's change leaves out any atom that is added or taken out, with its bonds.", "film's_making": "The film is modelled by 7 cubic, periodic and stoichiometric cells of 180 atoms, with no surface and no hydrogen of their own. A learned potential cooled each from a melt, at 30 K/ps from 1,900 to 700 K, at no pressure. Most compositions were cooled more slowly, but those like this one then tend to crystallise. 5 more of this film's cells were dropped for beginning to crystallise. r²SCAN relaxed the cells to zero pressure, though a cube keeps a shear stress of about 1 GPa, and aged them: it put a vacancy (neutral, and +2) or a proton at each O, or a hydride beside each metal atom, relaxed, undid that and relaxed again, and kept any form that was over 0.04 eV lower with no O–O or metal–metal bond. A wider search can still find lower ones. A sputtered or ALD film isn't made so, and its structure may differ.", "known_errors": "At 30 sites of ten such defects in three compositions, r²SCAN's search was repeated with up to twice the starts and other random shakes. Of their 55 forms, 51 kept their energy within 0.05 eV. The other four differed by 0.3 to 0.5 eV (20 to 35% of r²SCAN's mean gap), two each way, so a search can miss a lower form. In cells four times as large, relaxed again in r²SCAN at the lower cutoff and with no new search, 55 formation energies moved by 0.13 eV, and 39 levels by 0.12 (root mean squares; both about 9% of that gap). Those of charged added O, of two holes and of two trapped electrons moved by up to 0.5. At the same structures, 16 r²SCAN levels differed in VASP by 0.04 eV, and 47 formation energies by 0.08 (root mean squares; 3 and 6% of that gap). From each method's conduction edge, 27 two-electron levels of added O, and of N, F or Cl in an O's place, lay on average 0.60 eV higher in r²SCAN than in the RPA with G₀W₀'s edge, and 0.42 higher in HSE06 (20 and 14% of G₀W₀'s gap). DD-PBE0's and HISS's differed from the RPA's by 2 and 4% of it (root mean squares).", "lab_check": "No energy or level of this defect in an amorphous film was compared with a measurement, so those and their trends with composition are unchecked. We found no sound measured energy of a peroxide of In, Ga or Zn. In crystals, the enthalpies of making Li₂O₂, SrO₂ and BaO₂ from their metals' oxides and O₂ were compared with measured ones, at 298 K and with r²SCAN's harmonic modes. HSE06's were too high by 0.29 eV for each added O (a root mean square; 49% of their size), which misses our bar of 0.2 eV, DD-PBE0's by 49%, HISS's by 41% and r²SCAN's by 27%. HSE06's changes between metals were off by 17% of the measured changes, within our bar of 50%. HSE06's gap of amorphous InGaZnO₄ is 21% under measured ones, and DD-PBE0's and HISS's are 8 to 9% over.", "cell": {"atoms": "In72 O108", "side_Å": 13.46, "film's_density_g/cm³": 6.77}, "site": "cell 1, site 159, an O that was chosen at random, apart from its cell's others, though its defect then led to a lower form of the cell", "cell's_gap_eV": {"r²SCAN": 1.07, "HSE06": 2.01, "DD-PBE0": 2.63, "HISS": 2.94, "HSE06, relaxed": 2.1}, "calculated_static_permittivity_in_the_correction": 15.9, "charges": [{"charge": "0", "starting_structures": "42", "it_is": "a peroxide ion", "bonds": ["O–O at 1.478 Å"], "its_anions": [{"atom": "O", "its_metals_(and_how_many_O_each_has)": "In at 2.21 Å (5 O), In at 2.45 Å (6 O), In at 2.57 Å (5 O)", "Bader_charge_e": -0.71}, {"atom": "O", "its_metals_(and_how_many_O_each_has)": "In at 2.18 Å (6 O), In at 2.23 Å (6 O)", "Bader_charge_e": -0.71}], "from_the_chosen_site_Å": 2.8, "film's_change": {"furthest_move": "O by 0.51 Å", "move_over_0.5_Å": "1 O", "bonds_broken": "3 In–O", "bonds_made": "1 In–O"}, "atoms_within_3.5_Å_xyz": "O -0.20 -0.34 -0.62; O 0.20 0.34 0.62; In -0.69 2.31 0.41; In 1.60 -0.56 -1.89; In 1.40 -0.82 2.11; O -2.57 1.27 0.17; O 2.03 1.46 -1.46; In -2.25 0.68 -1.81; In -1.12 -2.57 -1.02; O 2.08 -2.16 0.74; O -0.91 2.34 -1.81; O 0.89 -2.56 -1.84; O -2.20 -2.38 0.76; O -1.99 -1.21 -2.39; O 1.22 3.00 1.14", "its_own_atoms'_wavenumbers_cm⁻¹": [872, 486, 375, 312, 242, 190], "formation_energy_eV": {"r²SCAN": 0.12, "HISS": 0.1, "HSE06, relaxed": 0.36}, "to_add_for_a_free_energy_eV": {"against": "0.2 bar of O₂"}}, {"charge": "−1", "starting_structures": "9, of which 5 trapped their charge on other atoms", "its_anions": [{"atom": "O", "its_metals_(and_how_many_O_each_has)": "In at 2.21 Å (6 O), In at 2.24 Å (5 O), In at 2.26 Å (6 O), In at 2.26 Å (5 O)", "Bader_charge_e": -1.17, "spin": 0.25}], "atoms_with_at_least_0.1_of_the_hole's_spin": [{"atom": "O", "its_metals_(and_how_many_O_each_has)": "In at 2.12 Å (5 O), In at 2.30 Å (6 O), In at 2.43 Å (5 O)", "Bader_charge_e": -0.94, "spin": 0.59, "is_the_defect's_own_atom": false}, {"atom": "O", "its_metals_(and_how_many_O_each_has)": "In at 2.21 Å (6 O), In at 2.24 Å (5 O), In at 2.26 Å (6 O), In at 2.26 Å (5 O)", "Bader_charge_e": -1.17, "spin": 0.25, "from_the_first_Å": 2.42, "is_the_defect's_own_atom": true}], "from_the_chosen_site_Å": 4.17, "film's_change": {"furthest_move": "O by 1.08 Å", "move_over_0.5_Å": "4 O and 1 In", "bonds_broken": "4 In–O", "bonds_made": "1 In–O"}, "atoms_within_3.5_Å_xyz": "O 0.00 0.00 0.00; In 1.38 -0.70 1.58; In -0.12 -0.41 -2.20; In 0.49 2.19 -0.25; In -2.04 0.38 0.90; O 1.69 -1.09 -1.34; O -0.99 2.19 1.20; O -0.76 1.64 -2.07; O 2.01 1.35 1.52; O 0.64 -2.66 1.19; O -2.47 -1.59 0.81; O 2.31 1.93 -1.09; O 0.23 -0.04 3.30; O -1.93 -1.36 -2.40", "formation_energy_eV": {"r²SCAN": 0.13, "HSE06": 0.47, "DD-PBE0": 0.18, "HISS": 0.01, "HSE06, relaxed": 0.5}, "of_which_the_images'_correction_in_r²SCAN_eV": 0.05, "the_hole_as_it_relaxed_in_HSE06_directly,_with_that_method's_lengths_and_spins": {"its_anions": [{"atom": "O", "its_metals_(and_how_many_O_each_has)": "In at 2.20 Å (6 O), In at 2.22 Å (5 O), In at 2.23 Å (6 O), In at 2.27 Å (5 O)", "spin": 0.19}], "atoms_with_at_least_0.1_of_the_hole's_spin": [{"atom": "O", "its_metals_(and_how_many_O_each_has)": "In at 2.12 Å (5 O), In at 2.31 Å (6 O), In at 2.52 Å (6 O)", "spin": 0.72, "is_the_defect's_own_atom": false}, {"atom": "O", "its_metals_(and_how_many_O_each_has)": "In at 2.20 Å (6 O), In at 2.22 Å (5 O), In at 2.23 Å (6 O), In at 2.27 Å (5 O)", "spin": 0.19, "from_the_first_Å": 2.39, "is_the_defect's_own_atom": true}], "from_the_chosen_site_Å": 4.19, "from_the_other_charges'_forms_Å": {"0": 2.9, "−2": 0.2}, "film's_change": {"furthest_move": "O by 1.06 Å", "move_over_0.5_Å": "1 O and 1 In", "bonds_broken": "4 In–O"}, "formation_energy_eV": {"HSE06, relaxed": 0.5}}}, {"charge": "−2", "starting_structures": "39", "it_is": "an oxide ion", "its_anions": [{"atom": "O", "its_metals_(and_how_many_O_each_has)": "In at 2.15 Å (5 O), In at 2.16 Å (6 O), In at 2.19 Å (5 O), In at 2.25 Å (6 O)", "Bader_charge_e": -1.3}], "from_the_chosen_site_Å": 4.03, "film's_change": {"furthest_move": "O by 1.34 Å", "move_over_0.5_Å": "5 O and 2 In", "bonds_broken": "5 In–O", "bonds_made": "2 In–O"}, "atoms_within_3.5_Å_xyz": "O 0.00 0.00 0.00; In -1.96 0.38 0.81; In 1.41 -0.69 1.49; In 0.05 -0.47 -2.13; In 0.56 2.16 -0.31; O -0.94 2.25 1.12; O -0.65 1.59 -2.15; O 1.90 -1.27 -1.65; O 2.08 1.35 1.43; O 0.70 -2.65 1.05; O -2.46 -1.59 0.73; O 2.38 1.83 -1.20; O 0.30 -0.01 3.22; O -1.78 -1.40 -2.45", "its_own_atoms'_wavenumbers_cm⁻¹": [490, 479, 379], "formation_energy_eV": {"r²SCAN": -0.65, "HSE06": -0.57, "DD-PBE0": -1.14, "HISS": -1.47, "HSE06, relaxed": -0.6}, "to_add_for_a_free_energy_eV": {"against": "0.2 bar of O₂"}}], "between_the_charges'_forms_in_r²SCAN_Å": {"0 and −1": 2.9, "0 and −2": 2.8, "−1 and −2": 0.1}, "levels_from_the_conduction_edge_eV": {"(0/−2)": {"r²SCAN": -0.39, "HSE06": -0.42, "DD-PBE0": -0.7, "HISS": -0.79, "HSE06, relaxed": -0.48}, "(0/−1)": {"r²SCAN": 0.01, "HSE06": 0.21, "DD-PBE0": -0.07, "HISS": -0.09, "HSE06, relaxed": 0.14}, "(−1/−2)": {"r²SCAN": -0.78, "HSE06": -1.04, "DD-PBE0": -1.32, "HISS": -1.48, "HSE06, relaxed": -1.09}}, "those_levels_over_the_valence_edge_eV": {"(0/−2)": {"r²SCAN": 0.68, "HSE06": 1.6, "DD-PBE0": 1.94, "HISS": 2.15, "HSE06, relaxed": 1.63}, "(0/−1)": {"r²SCAN": 1.07, "HSE06": 2.22, "DD-PBE0": 2.56, "HISS": 2.84, "HSE06, relaxed": 2.24}, "(−1/−2)": {"r²SCAN": 0.28, "HSE06": 0.97, "DD-PBE0": 1.31, "HISS": 1.46, "HSE06, relaxed": 1.01}}, "correlation_energy_U,_the_second_electron's_level_less_the_first's_eV": {"r²SCAN": -0.79, "HSE06": -1.25, "DD-PBE0": -1.25, "HISS": -1.39, "HSE06, relaxed": -1.23}, "stablest_of_these_charges_at_the_conduction_edge,_before_any_hop": {"r²SCAN": "−2", "HSE06": "−2", "DD-PBE0": "−2", "HISS": "−2", "HSE06, relaxed": "−2"}, "those_methods_agree_on_it": true, "notes": ["Adding this defect and undoing it lowered the cell by 0.55 eV in r²SCAN, so the search began again from the lower cell, in which the chosen O may have moved, and all values are counted from that.", "At charge −1, r²SCAN's search also reached a form that is 0.11 eV lower, but isn't counted, as it traps its charge on other atoms.", "HSE06's relaxation of the perfect film moved an atom by 1.0 Å, so its formation energies may include a change of the film's own."], "note_on_the_runs": "A run of rough relaxations has up to four, with the time of all and the steps of the longest.", "run_times": ["rough r²SCAN relaxations of a search, in our DFT code, 62 runs (180 to 181 atoms): 82 to 3,354 s each on 4 vCPUs (AMD EPYC, Intel Xeon).", "relaxations with a learned potential, and not DFT, 4 runs (181 atoms): 7 to 10 s each on one shared H100.", "r²SCAN relaxation and single point, in our DFT code, 6 runs (180 to 181 atoms): 273 to 627 s each on 8 vCPUs (AMD EPYC, Intel Xeon).", "single points in HSE06, DD-PBE0, HISS, with the search for lower states, in our DFT code, 4 runs (180 to 181 atoms): 49 to 101 s each on one H100.", "HSE06 relaxation and single point, in our DFT code, 5 runs (180 to 181 atoms): 22 to 137 s each on one H100.", "r²SCAN force constants by finite differences, in our DFT code, 3 runs (180 to 181 atoms): 365 to 543 s each on 8 vCPUs (AMD EPYC, Intel Xeon).", "the molecule O₂ in each method, in our DFT code (2 atoms): 53 s on one H200.", "rough r²SCAN relaxations of a search, in our DFT code (180 atoms): 10 s on one H200.", "single points in r²SCAN, HSE06, DD-PBE0, HISS, with the search for lower states, in our DFT code (180 atoms): 149 s on one H100.", "single points in HSE06, with the search for lower states, in our DFT code (180 atoms): 51 s on one H100.", "r²SCAN relaxation and single point, in our DFT code (180 atoms): 13 s on one H200."]}